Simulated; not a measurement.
{"formula": "Nb14WSb", "space_group": "Cmmm", "property": "Bader charges", "method": {"name": "r²SCAN, with Bader's analysis of the density", "program": "our DFT code", "known_error": "In our tests on over 100 crystals, our DFT code's and VASP's mean charges of an element differed by 0.01 e in the median, and by about 0.3 e at most, in perchlorates, where our DFT code's match a calculation with all the electrons."}, "notes": ["Sites are numbered by element in the order of the structure's list, and are given only where an element's atoms differ by 0.05 e or more.", "A Bader charge is not an oxidation state: in a salt it's usually smaller, and in an alloy it also counts how the atoms share the space.", "Our own script averages the atoms' charges, and gives any maximum of the density on a bond between two like atoms of a non-metal or metalloid to those atoms.", "Electrons between the atoms, as in an electride, count as an atom's unless the density has a maximum there.", "The values leave out spin–orbit coupling."], "structure": {"cell": {"a": 6.688, "b": 9.252, "c": 9.319}, "sites": [["Nb", "2a", 0, 0, 0], ["Nb", "2b", 0.5, 0, 0], ["Nb", "4e", 0.25, 0.25, 0], ["Nb", "4f", 0.25, 0.25, 0.5], ["Nb", "8n", 0, 0.246, 0.253], ["Nb", "8o", 0.2628, 0, 0.2495], ["W", "2c", 0.5, 0, 0.5], ["Sb", "2d", 0, 0, 0.5]], "relaxed_in": "r²SCAN", "starting_structure": "a calculated one from the Alexandria database"}, "values": {"mean_charges_e": {"Nb": 0.14, "W": -0.85, "Sb": -1.05}, "charges_of_unlike_sites_e": {"Nb1": 0.03, "Nb2": -0.06, "Nb3": 0.05, "Nb4": 0.34, "Nb5": 0.11, "Nb6": 0.18}, "mean_basin_volumes_Å3": {"Nb": 17.5, "W": 21.0, "Sb": 23.0}}, "ground_state": {"method": "r²SCAN", "program": "our DFT code", "energy_above_hull_meV_per_atom": 46, "magnetic_order": "none"}, "run_times": {"this_property": ["Our DFT code, r²SCAN single point with Bader charges (16 atoms, 768 k-points): 58 s on 16 vCPUs (Intel Xeon)."]}}